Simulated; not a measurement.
{"formula": "CaNiSnO(PO4)2", "space_group": "Pnma", "property": "magnetic ground state among collinear orders", "method": {"name": "r²SCAN+U (U = 2.4 eV on Ni)", "program": "dft", "known_error": "On oxides and halides with a U in our tests, it told rightly whether a magnet has a net moment or is an antiferromagnet in 158 of 184, missed measured ordered moments by 0.3 μB on average, and gave an order to 10 of 11 that really have none. Its competing phases and elements may have used any of our builds. Put on one zero, their energies agreed within 0.13 meV per atom in nine of ten, but about one magnetic run in fifty ended in another state."}, "notes": ["The moments are spins alone, and a site's is that within a sphere whose radius is about 0.4 of its atom's shortest bond.", "The values with spin–orbit coupling rest on a further run, with no atom moved and the spins started along c. All the others leave it out.", "In our tests on oxides of divalent Mn or Ni, the gap in r²SCAN with a U was mostly too narrow, by up to 1.8 eV."], "caution": "Some of these results are doubtful; see the notes after them.", "structure": {"cell": {"a": 14.222, "b": 6.545, "c": 7.563}, "sites": [["Ca", "4c", 0.2079, 0.25, 0.0877], ["Ni", "4a", 0, 0, 0], ["Sn", "4c", 0.1194, 0.25, 0.6516], ["P", "4c", 0.313, 0.25, 0.6188], ["P", "4c", 0.4316, 0.25, 0.1449], ["O", "4c", 0.0015, 0.25, 0.5076], ["O", "4c", 0.0636, 0.25, 0.8851], ["O", "4c", 0.2328, 0.25, 0.4726], ["O", "4c", 0.2517, 0.25, 0.7899], ["O", "4c", 0.4814, 0.25, 0.3223], ["O", "8d", 0.1294, 0.5553, 0.1098], ["O", "8d", 0.1365, 0.5662, 0.6272]], "relaxed_in": "r²SCAN+U (U = 2.4 eV on Ni)", "starting_structure": "a calculated one from the Materials Project"}, "values": {"magnetic_order": "antiferromagnetic", "kind_of_order_is_decided_in_this_method": true, "net_moment_μB_per_formula_unit": 0.0, "site_moments_μB": {"Ni": [1.73, -1.73]}, "with_spin_orbit": {"sizes_of_spin_moments_μB": {"Ni": 1.73}}, "without_it_on_the_same_k_points": {"sizes_of_spin_moments_μB": {"Ni": 1.73}}, "list_of_orders": [{"order": "the ground state's order (spins opposed in all of the Ni–Ni pairs at 3.27 Å, none at 7.56 Å and all at 8.05 Å)", "energy_meV_per_magnetic_atom": -1.6}, {"order": "spins opposed in all of the Ni–Ni pairs at 3.27 Å, none at 7.56 Å and half at 8.05 Å", "energy_meV_per_magnetic_atom": -1.5}, {"order": "spins opposed in all of the Ni–Ni pairs at 3.27 Å, all at 7.56 Å and half at 8.05 Å", "energy_meV_per_magnetic_atom": -1.5}, {"order": "spins opposed in all of the Ni–Ni pairs at 3.27 Å, none at 7.56 Å and none at 8.05 Å", "energy_meV_per_magnetic_atom": -1.5}, {"order": "parallel spins", "energy_meV_per_magnetic_atom": 0}]}, "ground_state": {"method": "r²SCAN+U", "program": "dft", "energy_above_hull_meV_per_atom": 30}, "notes_on_the_results": {"notes": ["By their coarse meshes of k-points, the list's energies can be several meV off.", "Spins are opposed in all of the Ni–Ni pairs at 3.27 Å. The spins form alternating (110) layers, 3.0 Å apart.", "This is the lowest state found from 14 collinear starts. The list's distances and energies, per Ni, are from rougher runs with fewer k-points, on the structure relaxed from parallel spins. With the full k-points, and relaxed only where that promised a gain, this state lies 1.6 meV per Ni below parallel spins. Relaxing this order promised next to no gain, so its structure is the one to which the parallel start relaxed. The list leaves out further states, from −0.8 up."]}}